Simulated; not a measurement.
{"formula": "ScTi5", "space_group": "C2/c", "property": "electric field gradients and quadrupole couplings", "method": {"name": "r²SCAN", "program": "dft", "known_error": "In our tests on 74 crystals, none a known magnet or with a U, 83 quadrupole couplings lay typically 10% from the measured ones, but small ones can be far off, and in four salts with nearly degenerate d orbitals Fe's Mössbauer splittings were mostly 1.6 to 3 times too large."}, "notes": ["The gradients are for atoms at rest. Vzz is the tensor's principal value of largest size. A coupling is the size of eQVzz/h, for the isotope's tabulated quadrupole moment Q (Stone, IAEA, INDC(NDS)-0833, 2021). A site's number counts its element's sites in the structure's order.", "The gradients are those of the magnetic state, whose order, uneven filling of the orbitals or slight distortion can give a site a gradient or an asymmetry that the structure's symmetry forbids. Where it makes a site's atoms differ, the largest is given. An NQR line leaves out the hyperfine field of that order, which would split it."], "caution": "Some of these results are doubtful; see the notes after them.", "structure": {"cell": {"a": 7.43, "b": 8.054, "c": 7.399, "beta": 102.04}, "sites": [["Sc", "4e", 0, 0.0836, 0.25], ["Ti", "4e", 0, 0.4229, 0.25], ["Ti", "8f", 0.1244, 0.2533, 0.6275], ["Ti", "8f", 0.24, 0.4141, 0.9978]], "relaxed_in": "r²SCAN", "starting_structure": "a calculated one from the Open Quantum Materials Database"}, "values": {"sites": {"Sc": {"Vzz_1e21_V_per_m2": -1.89, "asymmetry": 0.12, "Vzz_axis": "towards a neighbouring Ti", "isotope": "45Sc", "quadrupole_coupling_size_MHz": 10.1, "highest_NQR_line_MHz": 2.15}, "Ti1": {"Vzz_1e21_V_per_m2": -2.59, "asymmetry": 0.21, "isotope": "49Ti", "quadrupole_coupling_size_MHz": 15.5, "highest_NQR_line_MHz": 3.3}, "Ti2": {"Vzz_1e21_V_per_m2": -2.16, "asymmetry": 0.53, "isotope": "49Ti", "quadrupole_coupling_size_MHz": 12.9, "highest_NQR_line_MHz": 2.68}, "Ti3": {"Vzz_1e21_V_per_m2": -1.41, "asymmetry": 0.46, "isotope": "49Ti", "quadrupole_coupling_size_MHz": 8.45, "highest_NQR_line_MHz": 1.77}}}, "ground_state": {"method": "r²SCAN", "program": "dft", "energy_above_hull_meV_per_atom": 67, "magnetic_order": "antiferromagnetic", "kind_of_order_is_decided_in_this_method": false}, "notes_on_the_results": {"notes": ["At Ti1, Ti2 and Ti3, a coarser mesh of k-points may change the gradient by up to a quarter, or by 0.04 × 10²¹ V/m² where it is small.", "The remaining notes are on the crystal's structure and ground state.", "Another structure of this formula, one built by analogy with a form of ScHf₅, in space group P-62m, lies 19 meV per atom below the crystal.", "The magnetic order is undecided, since the lowest states are too close to rank with confidence. DFT often gives a metal weak moments that the real one lacks, so this one's may not be real."]}, "run_times": {"this_property": ["r²SCAN single point with electric field gradients, 2 runs (12 atoms, spin-polarised): 4.4 min (432 k-points) and 6.9 min (864 k-points) on 16 vCPUs (Intel Xeon)."]}}